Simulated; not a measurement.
{"formula": "CaNiMoO(PO4)2", "space_group": "Pnma", "property": "effective masses", "method": {"name": "r²SCAN+U without spin–orbit coupling or phonons, as the bare bands' conductivity masses, averaged over each edge's carriers at 300 K", "program": "The DFT code and BoltzTraP2 26.3.1"}, "notes": ["A carrier's mass is the harmonic mean over directions.", "The distance to the next band is the least at one k-point, among the states within 0.1 eV of the edge.", "A density-of-states mass is that of one band with both spins which would hold as many carriers.", "The moments are held in their order, which a real crystal may have lost at 300 K. Another order, even of nearly the same energy, can halve or double a heavy mass.", "Values are capped at 50 mₑ. A heavier mass is only rough, and the interpolation's noise can make it far too light.", "These masses can depend strongly on the U, and with the same U two codes differed by a quarter in one of our tests. Real carriers in such a crystal may hop as small polarons, which are left out.", "The remaining notes are on the crystal's structure and ground state.", "The gap in r²SCAN+U may be too narrow, but a U on Mo or W can also open a gap in a crystal that is really a metal.", "r²SCAN+U can choose the wrong magnetic order, or give one to a crystal that really has none."], "caution": "Some of these results are doubtful; see the notes after them.", "values": {"electron_mass_mₑ": 21, "electron_masses_by_direction_mₑ": {"along b": 11, "along a": 33, "along c": 43}, "electron_density_of_states_mass_mₑ": 7.7, "effective_density_of_conduction_states_at_300_K_per_cm3": 5.3e+20, "conduction_bottom_at": "Γ", "distance_to_the_next_conduction_band_of_its_spin_eV": 0.0, "distance_to_the_conduction_bottom_of_the_other_spin_eV": 1.1, "hole_mass_mₑ": 3.1, "hole_masses_by_direction_mₑ": {"along b": 1.3, "along c": 5.8, "along a": "over 50"}, "hole_density_of_states_mass_mₑ": 3.6, "effective_density_of_valence_states_at_300_K_per_cm3": 1.7e+20, "valence_top_at": "Γ", "distance_to_the_next_valence_band_of_its_spin_eV": 0.0, "distance_to_the_valence_top_of_the_other_spin_eV": 1.38}, "structure": {"cell": {"a": 14.204, "b": 6.56, "c": 7.449}, "sites": [["Ca", "4c", 0.2129, 0.25, 0.1027], ["Ni", "4a", 0, 0, 0], ["Mo", "4c", 0.1187, 0.25, 0.6479], ["P", "4c", 0.3143, 0.25, 0.6222], ["P", "4c", 0.4314, 0.25, 0.1529], ["O", "4c", 0.0087, 0.25, 0.4894], ["O", "4c", 0.0636, 0.25, 0.8713], ["O", "4c", 0.2388, 0.25, 0.469], ["O", "4c", 0.2485, 0.25, 0.7906], ["O", "4c", 0.4782, 0.25, 0.3365], ["O", "8d", 0.1277, 0.5545, 0.1205], ["O", "8d", 0.1351, 0.5672, 0.6305]], "relaxed_in": "r²SCAN+U (U = 2.4 eV on Ni and 2.7 eV on Mo)", "starting_structure": "a calculated one from the Materials Project"}, "ground_state": {"method": "r²SCAN+U", "program": "dft", "energy_above_hull_meV_per_atom": 9, "magnetic_order": "ferrimagnetic"}, "notes_on_the_results": {"notes": ["Holes, whose edge lies at Γ: 1.29 mₑ along b, 5.75 along c and 150 along a, with a harmonic mean of 3.15. Their density-of-states mass, that of one band with both spins which would hold as many carriers as all their valleys do, is 3.58 mₑ. At the edge's own wavevector, the next band of its spin lies 0.01 eV lower. Among the states within 0.1 eV of the edge, that vertical distance falls to zero. The other spin's edge lies about 1.38 eV lower."], "on_the_method": {"known_error": "We have no test on magnets or on bands as narrow as its electrons' and holes', whose masses depend strongly on the functional and the U, and whose real carriers often hop as small polarons."}}, "run_times": {"this_property": ["r²SCAN+U single point with band energies, 8 runs (56 atoms, 64 k-points, spin-polarised): from 47 s (bands at 24 k-points) to 8.1 min (bands at 160 k-points) on 16 vCPUs, summing to 34 min.", "BoltzTraP2, band interpolation and Boltzmann transport (56 atoms, 8 bands, 257 irreducible k-points): 3 s on 4 vCPUs (AMD EPYC).", "Together these used 9.0 vCPU-hours."]}}